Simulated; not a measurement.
{"formula": "K2NbBr6", "space_group": "P2_1/c", "property": "magnetic ground state among collinear orders", "method": {"name": "r²SCAN+rVV10", "program": "dft", "known_error": "On insulators without a U in our tests, it told rightly whether a magnet has a net moment or is an antiferromagnet in 124 of 135, missed measured ordered moments by 0.4 μB on average, and gave an order to 9 of 22 that really have none. Its competing phases and elements may have used any of our builds. Put on one zero, their energies agreed within 0.13 meV per atom in nine of ten, but about one magnetic run in fifty ended in another state."}, "notes": ["The moments are spins alone, and a site's is that within a sphere whose radius is about 0.4 of its atom's shortest bond. That holds only a third to three quarters of a 4d or 5d ion's spin.", "Without a U, the gap in r²SCAN+rVV10 of a compound with moments on an open d shell can be several times too narrow."], "caution": "Some of these results are doubtful; see the notes after them.", "structure": {"cell": {"a": 7.34, "b": 7.575, "c": 12.518, "beta": 125.99}, "sites": [["K", "4e", 0.2669, 0.0661, 0.7497], ["Nb", "2a", 0, 0, 0], ["Br", "4e", 0.1789, 0.0021, 0.2478], ["Br", "4e", 0.2307, 0.718, 0.0338], ["Br", "4e", 0.3214, 0.1966, 0.0369]], "relaxed_in": "r²SCAN+rVV10", "starting_structure": "a calculated one from the Alexandria database"}, "values": {"magnetic_order": "ferromagnetic", "kind_of_order_is_decided_in_this_method": true, "net_moment_μB_per_formula_unit": 1.0, "magnetisation_T": 0.041, "site_moments_μB": {"Nb": 0.69}, "list_of_orders": [{"order": "parallel spins", "energy_meV_per_magnetic_atom": 0}, {"order": "spins opposed in half of the Nb–Nb pairs at 7.31 Å and all at 7.34 Å", "energy_meV_per_magnetic_atom": 2.5}, {"order": "spins opposed in half of the Nb–Nb pairs at 7.31 Å and none at 7.34 Å", "energy_meV_per_magnetic_atom": 3.0}, {"order": "spins opposed in half of the Nb–Nb pairs at 7.31 Å and half at 7.34 Å", "energy_meV_per_magnetic_atom": 3.3}, {"order": "spins opposed in all of the Nb–Nb pairs at 7.31 Å and none at 7.34 Å", "energy_meV_per_magnetic_atom": 5.1}]}, "ground_state": {"method": "r²SCAN+rVV10", "program": "dft", "energy_above_hull_meV_per_atom": 0}, "notes_on_the_results": {"notes": ["By their coarse meshes of k-points, the list's energies can be several meV off.", "This is the lowest state found from eight collinear starts. The list's distances and energies, per Nb, are from rougher runs with fewer k-points, on the structure relaxed from parallel spins. With the full k-points, and relaxed only where that promised a gain, the best other state lies 2.6 meV per Nb higher. The list leaves out the state without moments, which lies at +368."]}}